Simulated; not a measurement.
{"formula": "CeCdAsO", "space_group": "P4/nmm", "property": "electronic permittivity and Born charges", "method": {"name": "HSE06 perturbation theory, with the ions held, on the structure from r²SCAN, in its magnetic order and averaged over that order's domains", "program": "dft", "known_error": "In our tests of HSE06 on 15 magnetic insulators, beside four in which it gave no value or didn't finish, the electronic permittivity was typically 6% from the measured one, and no crystal's mean error was much over 10%, except in two compounds of Eu, whose values were 20 and 51% too high."}, "notes": ["The structure's stability wasn't tested in HSE06.", "The remaining notes are on the crystal's structure and ground state.", "r²SCAN leaves the 4f electron of trivalent Ce at the Fermi level, which can make an insulator a metal. A partly filled 4f shell has several states in r²SCAN, and a calculation can end in one that is up to 0.1 eV per atom above the lowest.", "Beside the open 4f shell of trivalent Ce, Eu or Yb, the gap in r²SCAN usually opens at the 4f levels, and was 4 to 8 times too narrow in our tests on five oxides.", "r²SCAN can choose the wrong magnetic order, or give one to a crystal that really has none."], "caution": "Some of these results are doubtful; see the notes after them.", "values": {"electronic_permittivity": null, "refractive_index": null, "principal_refractive_indices": null, "birefringence": null, "reflectance_below_the_gap": null, "electronic_polarisability_Å3_per_formula_unit": null, "electronic_permittivity_tensor": null, "born_charges_e": null}, "structure": {"origin_choice": 2, "cell": {"a": 4.194, "c": 9.238}, "sites": [["Ce", "2c", 0.25, 0.25, 0.3769], ["Cd", "2a", 0.75, 0.25, 0], ["As", "2c", 0.25, 0.25, 0.8061], ["O", "2b", 0.75, 0.25, 0.5]], "relaxed_in": "r²SCAN", "starting_structure": "a measured one from the Crystallography Open Database"}, "ground_state": {"method": "r²SCAN", "program": "dft", "energy_above_hull_meV_per_atom": 0, "magnetic_order": "antiferromagnetic", "kind_of_order_is_decided_in_this_method": false}, "notes_on_the_results": {"notes": ["The numbers that follow are only as calculated, and are too unsure to count as results. The response to a field didn't converge with the k-points of our usual mesh, and a run on a finer one gave no result.", "Electronic permittivity ε∞, with the ions held: 9.46 in the plane of a and b and 7.46 along c, with a mean of 8.79. Well below the gap and above the vibrations, the mean gives a refractive index of 2.965, and the birefringence is 0.345, with the lower index for a field along c.", "Born charges in e, as means over directions: Ce +5.13, Cd +1.64 (principal values +0.95, +1.98 and +1.98), As −3.02 (principal values −3.48, −3.48 and −2.09), O −3.75.", "Where the gap without exact exchange is narrow or closed, as it is here, HSE06's electronic permittivity can be far off.", "The remaining notes are on the crystal's structure and ground state.", "The magnetic order is undecided, since the states that were compared may fill their orbitals differently.", "In its magnetic order, a distortion strains the crystal by up to 0.2% and shifts atoms by up to 0.03 Å, which is averaged out in the structure that is given."]}, "run_times": {"this_property": ["HSE06 single point (16 atoms, 36 k-points, spin-polarised): 45 min on 16 vCPUs (Intel Xeon).", "HSE06 DFPT permittivity and Born charges with their ground state (16 atoms, 36 k-points, spin-polarised): 3.5 h on 32 vCPUs (Intel Xeon).", "PBEsol+U single point, 4 runs (16 atoms, spin-polarised): from 16 s (16 k-points, light settings) to 68 s (36 k-points) on 4 vCPUs, summing to 2.9 min.", "PBEsol+U single point, 2 runs (16 atoms, spin-polarised): 19 s (126 k-points) and 2.0 min (36 k-points) on 16 vCPUs (AMD EPYC).", "PBEsol+U search for the lowest filling of the orbitals, 2 runs (16 atoms, 8 k-points, spin-polarised, light settings): 21 s to 3.1 min each on 4 vCPUs.", "PBEsol+U single point with band energies, 4 runs (16 atoms, 126 k-points, spin-polarised): from 23 s (bands at 14 k-points) to 38 s (bands at 126 k-points) on 16 vCPUs (AMD EPYC), summing to 1.8 min.", "HSE06 DFPT permittivity and Born charges with their ground state, unfinished (16 atoms, 108 k-points, spin-polarised): 10 h on 32 vCPUs (Intel Xeon).", "Together these used 446 vCPU-hours."]}}